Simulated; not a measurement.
{"formula": "FrGdMo2O8", "space_group": "P2/c", "property": "relaxed structure and formation energy", "method": {"name": "r²SCAN+U (U = 2.7 eV on Mo)", "program": "dft", "known_error": "On oxides and halides with a U in our tests, it missed measured formation enthalpies by 0.03 eV per atom and volumes by 1% on average."}, "notes": ["DFT took every step of the relaxation. No distortion of lower symmetry was looked for, except any that an order of spins or orbitals brings, so the crystal may be unstable against one.", "The values with spin–orbit coupling rest on a further run, with no atom moved and the spins started along c. All the others leave it out.", "The hull is built from a list of measured and predicted phases of these elements, in the same method. Most of those were relaxed by a learned potential and then loosely by DFT, which in a few left the potential's cell as it was.", "The energies of the metals with a U, and of O₂, F₂ and Cl₂, each have a shift that is fitted to measured formation enthalpies.", "A label such as O1 counts that element's sites, in the structure's order.", "Nearly all the compounds of Fr from which the hull is built are copies of like elements' compounds, so a missing competing phase is likelier than usual.", "Francium has no stable isotope, so this crystal is radioactive.", "In our tests on oxides, the gap in r²SCAN with a U missed measured ones by 0.5 eV on average, and was about as often too wide as too narrow.", "r²SCAN+U can choose the wrong magnetic order, or give one to a crystal that really has none."], "caution": "Some of these results are doubtful; see the notes after them.", "values": {"formation_energy_eV_per_atom": -2.517, "energy_above_hull_meV_per_atom": 0, "band_gap_eV": 4.03, "gap_is_direct": false, "least_direct_gap_eV": 4.04, "density_g_per_cm3": 5.75, "volume_Å3_per_atom": 16.85, "magnetic_order": "antiferromagnetic", "kind_of_order_is_decided_in_this_method": false, "net_moment_μB_per_formula_unit": 0.0, "formation_energy_with_spin_orbit_eV_per_atom": -2.517, "band_gap_with_spin_orbit_eV": 4.02, "dimensions_of_bonding": 3, "is_polar": false, "nearest_neighbours_Å": {"Mo–O": 1.72, "Gd–O": 2.32, "Fr–O": 3.18}, "neighbours": {"Fr": "10 O at 3.18 to 3.65 Å [2 more O at 4.28 Å]", "Gd": "8 O (4 at 2.32, 2 at 2.49 and 2 at 2.50 Å) [GdO₈ square antiprism]", "Mo": "4 O (1 at 1.72, 2 at 1.78 and 1 at 1.84 Å) [MoO₄ tetrahedron, angles 104 to 115°]", "O1": "1 Mo at 1.72 Å and 3 Fr (1 at 3.18, 1 at 3.21 and 1 at 3.65 Å)", "O2 and O3": "1 Mo at 1.78 Å, 1 Gd at 2.32 Å and 1 Fr at 3.32 to 3.59 Å", "O4": "1 Mo at 1.84 Å and 2 Gd at 2.49 and 2.50 Å"}, "shortest_distances_of_other_pairs_Å": {"Gd–Mo": 3.68, "Mo–Mo": 3.78}, "lowest_mixture_of_other_formulas": [{"formula": "Gd2Mo3O12", "space_group": "C2/c", "share_of_atoms": 0.708, "formation_energy_eV_per_atom": -2.605, "structure_is_from": "the Materials Project"}, {"formula": "Fr2MoO4", "space_group": "Pnma", "share_of_atoms": 0.292, "formation_energy_eV_per_atom": -2.159, "structure_is_by_analogy": true}], "energy_above_that_mixture_meV_per_atom": -43}, "structure": {"cell": {"a": 9.801, "b": 5.079, "c": 8.128, "beta": 92.39}, "sites": [["Fr", "2e", 0, 0.0503, 0.25], ["Gd", "2f", 0.5, 0.9989, 0.25], ["Mo", "4g", 0.3072, 0.4779, 0.4901], ["O", "4g", 0.145, 0.3912, 0.9799], ["O", "4g", 0.3174, 0.2622, 0.3186], ["O", "4g", 0.3173, 0.2662, 0.6643], ["O", "4g", 0.4323, 0.2528, 0.9967]], "relaxed_in": "r²SCAN+U (U = 2.7 eV on Mo)", "before_relaxation": {"source": "a guess, made by putting other elements into another crystal's structure, with its cell estimated from like compounds, by learned potentials and a fit to DFT's volumes", "space_group": "P2/c", "cell": {"a": 9.745, "b": 5.105, "c": 8.212, "beta": 92.37}, "sites": [["Fr", "2e", 0, 0.0607, 0.25], ["Gd", "2f", 0.5, 0.9984, 0.25], ["Mo", "4g", 0.3076, 0.479, 0.4896], ["O", "4g", 0.1455, 0.3825, 0.98], ["O", "4g", 0.3141, 0.2617, 0.3191], ["O", "4g", 0.3153, 0.2704, 0.6648], ["O", "4g", 0.4353, 0.2518, 0.9965]]}}, "notes_on_the_results": {"notes": ["The lowest orders that were compared lie within 1 meV per magnetic atom of each other, so in this method the crystal would order only below about 10 K, if at all, unless other pairs of spins couple more strongly.", "Through its 8 O, Gd shares edges with 2 Gd, and corners with 8 Mo. Through its 4 O, Mo shares corners with 4 Gd. That count leaves out Fr.", "The formation energy is relative to bcc Fr (a calculated form, as the solid has never been made), ferromagnetic hcp Gd, Mo's fitted energy and O₂'s fitted energy.", "Another structure of this formula, one built by analogy with a form of CsYMo₂O₈, in space group P-3m1, lies 29 meV per atom above the crystal.", "The relaxed crystal is itself among the listed phases, one built by analogy with a form of CsGdMo₂O₈.", "The magnetic order is undecided, since the lowest states are too close to rank with confidence.", "Occupations of the d shells' natural orbitals, out of 1 for each spin, with U = 2.7 eV on Mo: Mo, 0.41, 0.40 × 2, 0.39, 0.38 in both spins.", "The band gap is indirect, from Γ to the zone-boundary point k = (0.5, 0, 0). The least direct gap lies at Γ. Here k is in the reciprocal axes of the conventional cell."]}, "run_times": {"relaxation_and_ground_state": ["r²SCAN+U single point, 7 runs (24 atoms, spin-polarised): from 58 s (18 k-points, light settings) to 3.1 min (24 k-points) on 4 vCPUs (Intel Xeon), summing to 14 min.", "r²SCAN+U single point, 12 runs (spin-polarised): from 17 s (48 atoms, 9 k-points, light settings) to 2.2 min (24 atoms, 96 k-points) on 16 vCPUs, summing to 11 min.", "r²SCAN+U relaxation (24 atoms, 24 k-points, spin-polarised, 7 steps): 2.6 min on 16 vCPUs (Intel Xeon).", "r²SCAN+U single point with band energies, 3 runs (24 atoms, spin-polarised): from 59 s (18 k-points, bands at 14 k-points) to 3.3 min (96 k-points, bands at 12 k-points) on 16 vCPUs (Intel Xeon), summing to 7.2 min.", "r²SCAN+U+SOC single point with band energies (24 atoms, 18 k-points, bands at 14 k-points): 12 min on 16 vCPUs (Intel Xeon).", "Together these used 9.6 vCPU-hours."]}}